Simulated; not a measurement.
{"formula": "Ta2RhS6", "space_group": "C2/m", "property": "optical response and colour of a metal", "method": {"name": "r²SCAN+rVV10", "program": "dft", "known_error": "In our tests on 21 metals, its reflectance near 633 nm missed the measured one by 4 percentage points in the median, but by 19 to 28 in copper, TiN and AuAl₂, and in an earlier test by 38 in VN."}, "notes": ["The spectrum is that of independent particles, without local fields or spin–orbit coupling. The free electrons' damping isn't calculated, but taken as 0.1 eV. The transitions between bands are smeared by 0.1 eV, and their lifetimes, which would smooth peaks and dips, are left out.", "A reflectance is a flat surface's at normal incidence, and the colour is that of its mirror reflection in daylight. They and ε are means over polarisations. The film is free-standing and has that mean ε, and the sunlight is AM1.5G. The sphere is far smaller than the wavelength, and a value for a range is a mean over photon energy.", "The lowest plasmon is taken as the first energy at which ε₁ rises through zero with an ε₂ under 2, or under 5 if that zero is sharp. The strongest peak of energy loss can lie far higher. Over 8 eV ε₁ often grazes zero, so the plasmon can be many eV wide, and another zero could have counted. Its energy hasn't been tested against measurement."], "caution": "Some of these results are doubtful; see the notes after them.", "structure": {"cell": {"a": 12.036, "b": 3.21, "c": 9.996, "beta": 116.43}, "sites": [["Rh", "2a", 0, 0, 0], ["Ta", "4i", 0.3167, 0, 0.7078], ["S", "4i", 0.0103, 0, 0.2372], ["S", "4i", 0.2147, 0, 0.125], ["S", "4i", 0.3397, 0, 0.4603]], "relaxed_in": "r²SCAN+rVV10", "starting_structure": "a calculated one from the Alexandria database"}, "values": {"unscreened_plasma_energy_of_free_electrons_eV": 2.43, "least_unscreened_plasma_energy_over_polarisations_eV": 0.31, "polarisation_of_plasmon_and_onset": "in the direction in which the crystal conducts best", "lowest_plasmon_eV": 22.11, "interband_onset_eV": null, "reflectance_percent": {"450 nm": 32, "550 nm": 32, "633 nm": 31, "650 nm": 31}, "permittivity_at_633_nm": {"ε1": 10, "ε2": 5.6}, "interband_ε2": {"0.5 eV": 10, "0.75 eV": 9.5, "1 eV": 5.0, "1.25 eV": 4.0, "1.5 eV": 4.3, "2 eV": 5.9, "3 eV": 7.3, "5 eV": 8.4}, "colour_CIELAB": {"L*": 64, "a*": -1, "b*": 1, "C*": 1}, "sunlight_absorbed_by_an_opaque_piece_percent": 65, "daylight_through_a_10_nm_film_percent": 47, "width_of_hyperbolic_range_eV": 0.48, "absorption_of_a_small_sphere_in_water_um2_per_um3": {"400 to 700 nm": 8.8, "700 to 1350 nm": 6.4}, "mean_interband_ε2_from_800_to_2500_nm": 6.7}, "ground_state": {"method": "r²SCAN+rVV10", "program": "dft", "energy_above_hull_meV_per_atom": 63, "magnetic_order": "none"}, "notes_on_the_results": {"notes": ["The free electrons' plasma energy is 2.43 eV (4.0 along b, 1.1 at 38° from c and 0.3 at 11° from a). The plasmon is given for light polarised in the direction in which the crystal conducts best. That polarisation's ε₁ first rises through zero at 1.35 eV, but with an ε₂ of 4.7 that is too damped to count as a plasmon. With such a loss a zero counts only if its width is under a fifth of its energy, and this one's width is 0.52 eV. The lowest zero that is sharp, or has little loss, is the plasmon at 22.11 eV.", "Up to 8 eV, the mean ε₂ of the transitions between bands has local peaks of 13 at 0.6 eV and 10 at 5.6 eV. For light polarised in the direction in which the crystal conducts best, the ε₂ of the transitions between bands is already over 1 at 0.3 eV, the lowest energy that is looked at, so no onset is given. A clear window, in which it stays under 1 just above the plasmon, is looked for only where the plasmon lies under 5 eV.", "At 633 nm, by axis, ε is 6.8 + 5.2i along b, 11 + 3.6i at 19° from a and 13 + 8.1i at 45° from c. Depending on the polarisation, the reflectance runs from 27 to 37%, a contrast of 10 points.", "Between 0.5 and 5 eV, a small sphere of it in water absorbs with its most prominent peak at 1.24 eV, where its cross-section for each volume is 9.1 μm² per μm³ and ε is −2.2 + 5.2i for the polarisation that absorbs most. By 5 eV that cross-section has risen further, to 31. The sphere's plasmon needs ε₁ near −3.5 and a small ε₂.", "From 0.59 eV to 1.07 eV the crystal is hyperbolic: ε₁ is negative for one polarisation and positive for another, and in both larger in size than ε₂. The loss matters least at 0.80 eV, where ε is −19 + 13i along b and 9.5 + 2.7i at 26° from c. Its lower end is set by the negative ε₁, and just beyond it ε is −30 + 30i along b. Its upper end is set by the negative ε₁, and just beyond it ε is −6.5 + 6.6i along b. The next widest such range is from 0.30 to 0.55 eV.", "Local fields would change ε most for light polarised perpendicular to its layers. Its free electrons move almost only along one direction. Such a metal often opens a gap by a Peierls distortion, which needs a larger cell or less symmetry than the relaxation allows."]}, "run_times": {"this_property": ["r²SCAN+rVV10 single point with independent-particle optics (9 atoms, 400 k-points, 106 bands, k·p interpolation between the k-points): 29 s on 16 vCPUs (AMD EPYC)."]}}